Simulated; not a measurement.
{"formula": "Pb3ZrTi2O9", "space_group": "Cm", "property": "point defect", "of": {"defect": "F on O's site", "site": ["O", "2a", 0.1192, 0, 0.6615]}, "method": {"name": "r²SCAN supercell at one k-point, searched from several starting structures in PBEsol, corrected for its size, and set against HSE06's band edges", "program": "VASP 6.6.1, with our DFT code for the band edges and the permittivity, and pydefect 0.10.1 for the correction"}, "notes": ["Charges from +1 to −1 were calculated, in a supercell of 90 atoms whose images lie 10.3 Å apart. There, at one mean-value k-point, away from Γ, VASP relaxed ten defect structures with PBEsol, and then, with r²SCAN, the best at each charge that the defect held. A relaxation stops, often at its first step in the second functional, once it is predicted to gain under 4 meV more in the first or 8 meV in the second, and that gain is counted. One that runs out of steps may have up to 50 meV left. The size correction (after Kumagai and Oba) uses a static permittivity of 22 to 172 by axis. Of three sites it is on the one that is lowest at a charge of +1, by 0.25 and 0.37 eV in PBEsol. Its other charges were started only there, and on another site its levels may differ. Of the six sites that O has, only three were calculated.", "Only the nearest neighbours are listed, so longer bonds may be left out. In such a compound of Pb and Ti, HSE06's gap may be too wide as well as too narrow, and the levels' depths err with it. The edges' error also passes into the formation energies of charged states, and of those with a shallow or localised carrier.", "The remaining notes are on the crystal's structure and ground state.", "The gap in r²SCAN is typically 20 to 30% too narrow, by our tests."], "caution": "Some of these results are doubtful; see the notes after them.", "structure": {"cell": {"a": 10.277, "b": 5.603, "c": 7.035, "beta": 85.87}, "sites": [["Pb", "2a", 0, 0, 0], ["Pb", "2a", 0.3346, 0, 0.3257], ["Pb", "2a", 0.6577, 0, 0.6918], ["Zr", "2a", 0.976, 0, 0.4957], ["Ti", "2a", 0.3055, 0, 0.8242], ["Ti", "2a", 0.6511, 0, 0.1651], ["O", "2a", 0.1192, 0, 0.6615], ["O", "2a", 0.4409, 0, -0.0332], ["O", "2a", 0.7878, 0, 0.3039], ["O", "4b", 0.0345, 0.2623, 0.297], ["O", "4b", 0.1962, 0.2527, -0.0254], ["O", "4b", 0.358, 0.2449, 0.6414]], "relaxed_in": "r²SCAN", "starting_structure": "a calculated one from the Materials Project"}, "values": {"host_band_gap_eV": 3.38, "stable_charges": [1], "further_charges_may_be_stable": true, "transition_levels": [], "formation_energy_with_fermi_level_at_valence_band_top_eV": {"+1": -1.83}, "formation_energy_with_fermi_level_in_mid_gap_eV": -0.14, "growth_for_these_energies": {"favours_the_defect": "most", "chemical_potentials_from_elements_at_0_K_eV": {"F": -3.87, "O": -2.5}, "in_equilibrium_with": ["the phases into which the crystal would decompose, in its place", "elemental Pb", "solid PbO from the Materials Project", "solid Pb₂OF₂ from the Materials Project"]}}, "ground_state": {"method": "r²SCAN", "program": "our DFT code", "energy_above_hull_meV_per_atom": 20, "magnetic_order": "none"}, "notes_on_the_results": {"notes": ["Aligned by the mean electrostatic potential, HSE06's valence-band top lies 0.40 eV below r²SCAN's, and its conduction-band bottom 0.51 eV above r²SCAN's, whose gap is 2.48 eV with the supercell's settings. These values leave out spin–orbit coupling, which narrows the ground state's gap by 0.03 eV. Unless it is said below, a deep level stays put while those edges move, so its depth changes by that edge's shift.", "It isn't known whether the defect can turn negative.", "At a charge of +1, it has 1 Zr at 2.09 Å and 1 Ti at 2.50 Å, where O had 1 Zr at 1.94 Å and 1 Ti at 2.30 Å. At a charge of 0 the defect has the localised electron. 60% of its orbital is on one Ti, with 21% in all on two more Ti nearby. The first Ti's 5 bonds to O, of 1.76 to 2.02 Å, lengthen by between 0.03 and 0.06 Å, and its bond to F, of 2.50 Å, lengthens by 0.03 Å.", "These energies put the crystal 20 meV per atom above its competing phases of other formulas, which is within the functional's error, so it is taken as level with them, which narrows the chemical potentials' range or fixes them.", "The following capture's numbers are only for information, and aren't settled, since the energy of one of its two charges isn't. At a charge of 0 the defect can capture a hole from the valence-band top, which frees 3.20 eV. The atoms then move, by 1.6 amu^½ Å in mass-weighted distance, and give 0.50 eV to phonons, so the emission peaks at 2.70 eV. Of that relaxation, 0.24 eV is the correction for the cell's size, mostly for the ions' polarisation beyond it. The motion and its forces are only those within the cell. By the forces that set off that motion, the phonons' mean energy is 78 meV, and so the Huang–Rhys factor is 6.4. That makes the band 0.46 eV wide at half its height in the cold, and 0.49 eV at 300 K. The two states' parabolas cross 3.6 eV up, which is the classical barrier to capture without light. Any error in HSE06's gap passes into these energies.", "At a charge of −1 the extra electrons spread widely from each of the search's usual starting structures that settled in PBEsol, whose conduction band lies too low. So three distorted starting structures were relaxed again at a k-point where that band lies 0.19 eV higher. None gave a settled structure with those electrons localised in the gap. A DX centre isn't ruled out.", "An electron traps itself beside it by 0.19 eV, and in the perfect crystal by 0.20 eV, so the defect hardly binds it, and the energy and levels at a charge of 0 aren't counted.", "These numbers aren't settled, and are only for information. With the Fermi level at the valence-band top, the formation energy came out at 1.37 eV at a charge of 0. A localised carrier's energy is from an orbital of the distorted cell without it, and moves with its band edge from r²SCAN to HSE06. Counted from the valence-band top, the runs put the level (+1/0) at 3.20 eV.", "F₂ and O₂ are taken as no richer than at 1000 K and 1 bar, and all else is at 0 K. With the Fermi level less than 1.83 eV above the valence-band top its energy is below zero, so it would form until it had pushed the Fermi level back."], "on_the_method": {"known_error": "Twenty donors' levels were 0.15 eV from measured ones on average, but the seven deeper than 0.1 eV were 0.4 off and the worst 1.4; formation energies were 0.5 eV off for Schottky and Frenkel pairs, nearly all in halides, and a like calculation of neutral oxygen vacancies was 0.8 eV off."}}, "run_times": {"this_property": ["Our DFT code, r²SCAN single point (15 atoms, 48 k-points): 14 s on 4 vCPUs (Intel Xeon).", "Our DFT code, HSE06 single point with band energies (15 atoms, 48 k-points, bands at 4 k-points): 63 s on 16 vCPUs (AMD EPYC).", "Our DFT code, r²SCAN single point with band energies (15 atoms, 90 k-points, bands at 4 k-points): 22 s on 4 vCPUs (Intel Xeon).", "Our DFT code, r²SCAN DFPT Γ-point phonons, permittivity and Born charges with their ground state (15 atoms, 48 k-points, further k-points of its own for the field's response): 40 s on 16 vCPUs (AMD EPYC).", "Our DFT code, r²SCAN DFPT Γ-point phonons with their ground state (15 atoms, 240 k-points): 98 s on 16 vCPUs (AMD EPYC).", "pydefect, finite-size charge corrections, 12 runs: 2 to 4 s each on 4 vCPUs (AMD EPYC), summing to 35 s.", "Its runs, timed or not, include those on the perfect crystal, and any on an element, but not those behind its hull of competing phases."]}}